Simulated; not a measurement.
{"step": "Al(C2H5)2(Cp)* → Al(C2H5)2* + (Cp)*", "abbreviations": {"Cp": "cyclopentadienyl, C5H5"}, "face": "D0₂₃-ZrAl₃(110)", "about": "Part of a network of reactions for the thermal atomic layer deposition of ZrAl3 on itself. The slab was cut from the crystal at rev-vdW-DF2's lattice (a = 4.007, c = 17.296 Å), and is 8.6 Å thick, with its lowest 57% of atoms held and Al outermost. In rev-vdW-DF2 it had the lowest surface energy of 26 endings of 5 low-index faces that aren't polar, each in its smallest cell, at chemical potentials midway between those of the film's equilibria with its two neighbouring solids. In rev-vdW-DF2's tests of this slab with Cl, CO and an adatom, a finer k-mesh than the energies' moved an energy of adsorption by up to 0.03 eV (1.9%), a wider cell (where the site was the same) by 0.01 eV (0.7%), and more held layers by 0.05 eV (3.6%), where the percentages are of those energies' mean size. The film is taken to be this form of the crystal, though it may grow in another, or be amorphous.", "method": "Plane-wave PAW DFT in our DFT code. rev-vdW-DF2 made the structures and vibrations, from starts that learned potentials proposed, and r²SCAN+rVV10, optB88-vdW and RPBE are single points on those structures. optB88-vdW is close kin to rev-vdW-DF2, so their agreement shows little, and RPBE has no dispersion, so it binds large fragments too weakly. A star marks what is adsorbed. Each fragment is alone in its cell on a clean face, where a film that grows is crowded and rough. Energies are electronic, with no zero-point energy unless they say so. The slab is Al110Zr30, with its lowest 80 atoms held, in a cell of 2.45 nm² by 27.5 Å, with a dipole correction. Its k-mesh is 2×2 shifted for structures and 2×2 shifted for energies, which are extrapolated from a Gaussian smearing of 0.2 eV. Each energy had a search for lower electronic states. rev-vdW-DF2's also tested for a magnet, and the other methods have spin only where it found one. Wavenumbers are with the slab held still, so by the reduced mass the stretch of a bond to one of its atoms is too low, by up to about half where that atom is much the lighter. Reactants and products are each at their lowest found, and apart, from runs that aren't among those timed here. Free molecules and solids were relaxed in rev-vdW-DF2 too, in cells and meshes of their own, and each method has one cutoff for them and the slab. Atoms count as bonded within 1.22 times the sum of their covalent radii plus 0.1 Å, and hollows of different stacking aren't told apart.", "search": "The learned potential PET-MAD began 32 scans, and refined the lowest, which it also tried at 24 other places. Another learned potential climbed from 32 copies of the lowest tops. DFT tried 4 of the lowest paths, and a lower one may exist. Moves between sites and conformers are taken to be faster than the step. One calculator jumped between all these structures, which is the likely cause of any warning on its trajectory's energy.", "known_errors": ["Against 15 barriers of small molecules on Ru, Rh, Ir and NiAl, derived from measurements (three are those of functionals that match molecular beams, one of them RPBE), the mean absolute error was 0.41 eV (46% of the mean size) in rev-vdW-DF2, 0.50 (55%) in r²SCAN+rVV10, 0.35 (39%) in optB88-vdW and 0.16 (18%) in RPBE. On average rev-vdW-DF2 put the 7 from the gas 0.56 eV (77%) too low, the 5 splittings on the surface 0.29 eV (31%) too low and the 3 recombinations 0.28 eV (22%) too high. In rev-vdW-DF2, 29 differences between them of over 0.2 eV (0.87 on average) were 58% off, and 86% had the right sign. So rev-vdW-DF2 missed our pass mark (0.2 eV and 25%, with differences under 50% off and 85% right in sign). RPBE met it. Trends between faces are barely tested. No measured case had a halogen, a precursor or a large ligand, or was on Mo or a silicide.", "In all 26 whole reactions that were checked against tabulated enthalpies (of metal halides, carbonyls and RuO₄), all four methods put the way from the gaseous precursor to the film too far uphill, by a mean 1.6 to 1.9 eV a molecule (47% to 57% of the mean size). Their spread doesn't show this error, and how it's shared among the steps is unknown.", "A random 162 steps were searched again on PET-MAD alone, about three times as hard and from another seed. In rev-vdW-DF2 its top was over 0.1 eV lower (about 14% of a typical barrier) in 24, and that much higher in 11. Only 10 of the lower ones were converged saddles that lead to the products, and those were at most 0.5 eV lower.", "As a test of the program alone, VASP made r²SCAN+rVV10 single points on the same structures for 1099 steps of smaller fragments without spin. Its barriers differed from our DFT code's by a mean 0.004 eV (0.6% of their mean size), and by at most 0.03."], "outcome": "The top is a saddle that was converged on DFT's forces, with a negative curvature along its mode. DFT relaxations from its two sides gave the structures before and after it. Those could stop at 0.05 eV/Å, so either may be a shelf and no true minimum.", "top_above_the_reactants_eV": {"r²SCAN+rVV10": 0.61, "optB88-vdW": 0.4, "RPBE": 0.22}, "top_above_the_free_molecule_eV": {"optB88-vdW": -1.01, "RPBE": 0.39, "signs": "differ, but only by RPBE's"}, "rates": {"about": "By transition-state theory, at kT/h over the highest in free energy of the top and the two sides, with no tunnelling, diffusion or count of equivalent paths. Where two fragments meet, a constant is per site, and is to be multiplied by both coverages. The adsorbate's atoms vibrate harmonically on a rigid slab, with imaginary modes and those under 50 cm⁻¹ raised to that, which understates the entropy of what is loosely bound.", "°C": [200, 300, 400], "forward": {"rev-vdW-DF2_zero_point_change_to_the_top_eV": -0.01, "rev-vdW-DF2_prefactor_over_the_top_at_300_°C_per_s": "2.1e+13", "log10_rate_constant_per_s": {"rev-vdW-DF2": [8.0, 8.9, 9.6], "r²SCAN+rVV10": [6.9, 8.0, 8.8], "optB88-vdW": [9.1, 9.9, 10.4], "RPBE": [11.0, 11.4, 11.7], "range": [4.1, 3.4, 2.9], "range_without_RPBE": [2.2, 1.9, 1.6]}}, "from_the_gas": {"about": "Of an ideal gas that is trapped at every collision, and then either leaves or takes this step, on 15 sites a nm².", "collisions_per_site_and_s_at_10_Pa": [6600.0, 6000.0, 5500.0], "log10_chance_per_collision": {"rev-vdW-DF2": [0.0, 0.0, 0.0], "r²SCAN+rVV10": [0.0, 0.0, 0.0], "optB88-vdW": [0.0, 0.0, 0.0], "RPBE": [-10.2, -9.3, -8.7], "range": [10.2, 9.3, 8.7], "range_without_RPBE": [0.0, 0.0, 0.0]}}}, "in_rev-vdW-DF2": {"apart": {"Al(C2H5)2(Cp)*": "Al to 2 Al and 1 Zr; C to 1 Al (×2)", "(Cp)*": "C to 1 Al (×2)"}, "along_the_path": {"before": {"eV_against_the_top_on_the_structures_mesh": -0.09, "parting_Al1–C20_Å": 2.12, "bonded": "Al to 2 Al; C to 1 Al (×2)"}, "top": {"eV_against_the_top_on_the_structures_mesh": 0.0, "parting_Al1–C20_Å": 2.62, "bonded": "Al to 2 Al; C to 1 Al (×2)"}, "after": {"eV_against_the_top_on_the_structures_mesh": -0.77, "parting_Al1–C20_Å": 4.73, "bonded": "Al to 4 Al and 1 Zr; C to 1 Al (×2)"}}, "at_the_top": {"bonds_to_the_slab_Å": {"Al1–Al(s)": [2.77, 2.79], "C16–Al(s)": [2.3], "C24–Al(s)": [2.29]}, "own_bonds_Å": {"Al1–C2": 2.02, "C2–C5": 1.53, "Al1–C9": 2.01, "C9–C12": 1.53, "C16–C18": 1.41, "C18–C20": 1.42, "C20–C22": 1.42, "C16–C24": 1.46, "C22–C24": 1.41}, "bader_charge_e": -0.72, "bader_charges_e": {"Al1": 1.49, "C2": -0.65, "C5": 0.03, "C9": -0.65, "C12": 0.03, "C16": -0.36, "C18": -0.06, "C20": -0.19, "C22": -0.06, "C24": -0.36}, "work_function_eV": {"clean": 4.21, "with_it": 3.96}, "largest_move_of_a_slab_atom_Å": 0.1, "wavenumbers_cm-1": "72i 46 49 54 64 77 79 95 107 117 127 128 188 196 235 246 255 264 278 492 544 564 574 581 612 701 706 742 804 824 844 885 886 913 931 944 968 980 991 1000 1034 1052 1092 1152 1164 1207 1215 1227 1328 1338 1358 1359 1389 1396 1398 1414 1445 1447 1450 1451 2883 2884 2903 2904 2919 2921 2957 2958 2979 2981 3029 3081 3091 3137 3139", "structure_Å": "Al1 0.00 0.00 2.06; C2 1.09 -1.48 2.90; H3 0.99 -2.36 2.24; H4 0.49 -1.72 3.80; C5 2.56 -1.29 3.28; H6 2.68 -0.51 4.05; H7 2.99 -2.21 3.70; H8 3.17 -1.00 2.42; C9 -1.76 0.27 3.00; H10 -2.50 -0.32 2.42; H11 -1.62 -0.29 3.94; C12 -2.32 1.66 3.30; H13 -2.40 2.28 2.40; H14 -3.33 1.60 3.74; H15 -1.69 2.21 4.03; C16 2.99 3.48 2.20; H17 3.98 3.95 2.24; C18 2.70 2.19 2.67; H19 3.43 1.39 2.83; C20 1.30 2.10 2.93; H21 0.86 1.34 3.59; C22 0.73 3.37 2.67; H23 -0.32 3.63 2.82; C24 1.73 4.24 2.20; H25 1.68 5.33 2.24; Al(s) -1.24 0.68 -0.32; Al(s) 1.19 -0.81 -0.33; Al(s) 3.47 2.80 0.06; Al(s) 0.93 4.35 0.06"}}, "notes": ["Al(C2H5)2* has no energy, as it relaxed to Al(C2H5)* + C2H5*.", "Whatever has over nine atoms other than H is in a wider cell than the rest. Each energy is taken against its own cell's clean slab.", "In RPBE the reactant lies above the free molecule at this structure, so that method's rates here mean little.", "No barrier was sought between the gas and its adsorbed state."], "run_times": ["a search for a fragment's poses with the learned potential PET-MAD (165 atoms): 1,981 s on 16 vCPUs (AMD EPYC).", "a search for a step's saddles with the learned potential PET-MAD (165 atoms): 6,025 s on 16 vCPUs (Intel Xeon).", "rev-vdW-DF2 search for a saddle and its ends in our DFT code, with the learned potential PET-MAD choosing the steps, 2 runs (165 atoms): 1,735 to 2,871 s each on 16 vCPUs (Intel Xeon).", "rev-vdW-DF2 relaxation of a slab in our DFT code (140 atoms): 65 s on 16 vCPUs (AMD EPYC).", "rev-vdW-DF2 single point on a slab in our DFT code, with a search for lower electronic states, 3 runs (140 to 165 atoms): 54 to 376 s each on 16 vCPUs (AMD EPYC).", "r²SCAN+rVV10 single point on a slab in our DFT code, with a search for lower electronic states, 2 runs (140 to 165 atoms): 281 to 318 s each on 16 vCPUs (Intel Xeon).", "optB88-vdW single point on a slab in our DFT code, with a search for lower electronic states, 2 runs (140 to 165 atoms): 87 to 139 s each on 16 vCPUs (Intel Xeon).", "RPBE single point on a slab in our DFT code, with a search for lower electronic states, 2 runs (140 to 165 atoms): 33 to 34 s each on 16 vCPUs (AMD EPYC).", "searches for saddles and their ends with a learned potential, and not DFT (165 atoms): 39 s on one shared H100.", "rev-vdW-DF2 force constants of an adsorbate by finite differences in our DFT code, 5 runs (165 atoms): 1,107 to 2,641 s each on 16 vCPUs (AMD EPYC, Intel Xeon)."]}